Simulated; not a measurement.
{"formula": "CeSnAsN", "space_group": "R-3m", "property": "band gap", "method": {"name": "HSE06, without phonons or spin–orbit coupling, but for the values that name the coupling", "program": "dft", "known_error": "In our three tests on gaps that end in an empty f level, HSE06 without spin–orbit coupling lay 0 to 1.1 eV above the measured optical gap."}, "notes": ["The change that spin–orbit coupling makes to the gap is from HSE06 made self-consistent with it.", "Coordinates of k are in the reciprocal axes of the conventional cell."], "values": {"band_gap_eV": 0.64, "gap_type": "indirect", "valence_top_at": "Γ", "conduction_bottom_at": "zone-boundary point k = (0, 0.5, 1)", "least_direct_gap_eV": 0.72, "least_direct_gap_at": "Γ", "band_gap_with_spin_orbit_eV": 0.62, "least_direct_gap_with_spin_orbit_eV": 0.69}, "structure": {"cell": {"a": 3.945, "c": 39.044}, "sites": [["Ce", "6c", 0, 0, 0.131], ["Sn", "6c", 0, 0, 0.2959], ["As", "6c", 0, 0, 0.4085], ["N", "6c", 0, 0, 0.189]], "relaxed_in": "r²SCAN+rVV10", "starting_structure": "a calculated one from the Alexandria database"}, "ground_state": {"method": "r²SCAN+rVV10", "program": "dft", "energy_above_hull_meV_per_atom": 0, "band_gap_eV": 0.29, "band_gap_with_spin_orbit_eV": 0.27, "magnetic_order": "none"}, "notes_on_the_results": {"notes": ["The coupling changes the ground state's gap by at most a third, and on average narrows its direct gaps by under a third of the least one, so the bands are taken not to be inverted by it."]}, "run_times": {"this_property": ["HSE06 single point with band energies, 2 runs (8 atoms, 100 k-points, bands at 3 k-points): 78 s to 2.5 min each on 16 vCPUs.", "HSE06 single point (8 atoms, 100 k-points): 27 s on 16 vCPUs (AMD EPYC).", "HSE06+SOC single point with band energies, 2 runs (8 atoms, 100 k-points): 6.2 min (bands at 1 k-point) and 7.7 min (bands at 3 k-points) on 16 vCPUs (Intel Xeon).", "Together these used 4.8 vCPU-hours."]}}